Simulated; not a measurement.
{"material": "amorphous SiO₂/largely crystalline HfO₂ with an oxide layer of 75% Dy and 25% Zr", "family": "dipole layers between amorphous silica and largely crystalline hafnia", "design": {"dopant": "Dy", "codopant": "Zr", "share": 25}, "added_cations_1e14_per_cm2": {"Dy": 5.44, "Zr": 1.81}, "method": "Learned potentials made this structure. NEP89 quenched the two films, and PET-MAD relaxed them, and then, with every mass set to 25 u, melted the middle of the stack at 5000 K, held it at 3200 K for 4.5 ps, cooled it to 1400 K in 9 ps and then to 100 K, and relaxed it. r²SCAN in our DFT code at 500 eV (PAW, Γ point, dipole correction) then relaxed it for up to 12 steps, towards 0.12 eV/Å. Atoms tagged 0 stayed where the potentials put them, and those tagged 2 moved as one body. The undoped stacks' and crystalline oxides' values were calculated beforehand in our DFT code, with the same PAW files. A threshold shift is the vacuum step of a blank, which is the same stack with a layer of HfO₂, less this stack's. The learned potential is poor for open 4f shells, so it melted Y in place of Dy, and only the DFT relaxation tells the two apart. There Dy is trivalent, with its 4f electrons held in the core, so their levels are left out of the gap.", "check_against_measurements": "This method missed its check: for six elements, differences between mean shifts were 0.32 V off, where 0.25 was allowed and predicting no change gives 0.44. That supports a large change's direction, and not its size. The other quantities are unchecked. Measured with Dy alone, in other stacks: about −0.25 V from a 1 nm cap, of which an unknown share reached the interface (Van Elshocht et al., Journal of Vacuum Science and Technology B 27, 209, 2009). No measured shift was compared for Zr.", "limits": "There is no silicon channel, gate metal or fixed charge, and the layer was put at the interface by hand. The potentials have no explicit long-range electrostatics. PET-MAD's energies favour large dipoles more than r²SCAN's do, so it probably exaggerates differences between layers. The slab's free faces can set its gap. The melt's height is fixed by an assumed volume for each oxide, which the added thickness mostly repeats.", "note": "This is one small glass. Its step scatters from glass to glass by 0.6 to 1.2 V, depending on the layer, so only the mean of many is a prediction. A state's shares are as our DFT code divides it among the atoms, and another division would give other shares.", "caution": "Some of these results are doubtful; see the notes after them.", "zero_of_the_shifts": "The blank only adds HfO₂ to HfO₂, which should shift nothing, yet its vacuum step lies 0.26 ± 0.05 V from that of the stack with no layer, for an unknown cause. So the zero of these shifts is unsure by about that much, and those from the blank were mostly more negative than the measured ones.", "threshold_shift_of_all_cells_V": {"mean": -0.361, "standard_error": 0.074, "cells": 127, "mean_from_the_stack_with_no_layer": -0.1}, "r2SCAN": {"vacuum_step_hafnia_less_silica_eV": -0.084, "slab_gap_eV": 3.467, "highest_filled_state_shares": {"Si": 0.0, "O": 0.95, "Hf": 0.05, "Dy": 0.0, "Zr": 0.0}, "lowest_empty_state_shares": {"Si": 0.03, "O": 0.42, "Hf": 0.06, "Dy": 0.08, "Zr": 0.42}, "threshold_shift_V": -1.442, "largest_force_left_eV_per_angstrom": 0.042, "dopants": {"Dy": {"effective_coordination_number": 5.23, "oxygen_bond_angstrom": 2.275, "share_of_its_oxygens_on_Si": 0.26, "share_of_its_oxygens_on_Hf": 0.7}, "Zr": {"effective_coordination_number": 4.33, "oxygen_bond_angstrom": 2.018, "share_of_its_oxygens_on_Si": 0.44, "share_of_its_oxygens_on_Hf": 0.44}}, "Si_O_Si_bridges": 44, "oxygens_on_one_Si": 8, "O_O_bonds": 0}, "structure_from_the_learned_potentials": {"cell_angstrom": [10.5, 10.5, 29.0], "elements": "Si Si O O Si O Si O Si Si O O O O O O Si O O Si O O Si O O O O O Si O O O O Si O O Si Si O O Si O Si Si O O Si Si O O O O O O Si O O O O O O O Si O O Si O Si Si O O Si O O O Hf Hf O Hf Hf O Hf Hf O O O O O O Hf O O O O O O O O O Hf Hf O O O Hf Hf O O O Hf O O O O Hf O Hf O O Hf Hf O Hf Hf Hf Hf O O O O O Hf O Hf O O O O O Hf O O O Hf O Dy Dy Dy O O O O O O O O Dy O O O Zr O Zr Dy Dy", "tags": "101011110001111000100001101100000001100111100011101010011100011000010001112212221112122122111221222121121112122221211122121121211122221121211122111111111111111111111", "positions_angstrom": [[10.414, 5.124, 10.861], [3.743, 7.962, 6.104], [2.326, 0.79, 15.362], [6.683, 7.696, 7.999], [8.727, 6.303, 13.132], [1.364, 7.967, 9.357], [6.112, 9.817, 12.027], [2.718, 5.622, 9.187], [7.82, 4.75, 7.157], [2.595, 2.684, 7.433], [5.491, 1.182, 6.27], [2.711, 0.396, 12.377], [3.946, 2.91, 12.441], [7.53, 9.796, 12.719], [6.077, 9.985, 10.4], [7.615, 5.301, 8.675], [2.109, 6.927, 8.413], [10.08, 1.79, 8.269], [6.217, 6.728, 10.427], [6.416, 6.373, 8.883], [4.412, 10.348, 8.232], [3.906, 3.559, 7.752], [4.159, 0.345, 6.696], [5.297, 8.364, 12.267], [5.228, 0.522, 12.699], [9.396, 4.462, 6.993], [6.458, 3.74, 12.489], [4.248, 1.331, 10.403], [6.806, 7.455, 6.387], [1.114, 6.364, 7.281], [6.284, 1.548, 8.766], [2.072, 2.208, 8.869], [2.573, 7.153, 5.251], [4.028, 4.717, 8.873], [5.128, 5.672, 8.22], [0.056, 3.747, 10.022], [10.242, 7.847, 9.432], [6.64, 1.864, 7.201], [7.368, 5.939, 6.131], [1.305, 5.447, 11.617], [0.126, 1.341, 12.411], [7.166, 6.636, 12.85], [0.084, 8.651, 12.244], [9.496, 8.738, 6.459], [3.752, 9.564, 5.804], [1.523, 3.654, 6.76], [3.945, 1.299, 11.99], [0.534, 2.268, 9.495], [4.683, 4.13, 10.255], [0.493, 5.216, 5.064], [4.66, 5.678, 12.268], [6.892, 3.44, 6.924], [9.159, 1.765, 12.97], [9.544, 8.254, 8.02], [1.056, 6.641, 5.689], [9.95, 6.304, 9.834], [9.962, 8.766, 10.748], [0.345, 1.309, 10.795], [3.296, 7.754, 7.668], [2.926, 1.389, 6.542], [8.011, 1.134, 6.804], [0.062, 10.17, 12.926], [5.039, 3.991, 11.839], [10.473, 7.84, 5.506], [5.292, 7.533, 5.771], [9.605, 1.288, 6.775], [10.063, 10.273, 6.394], [5.256, 0.515, 9.448], [0.107, 3.94, 6.056], [7.954, 8.522, 5.917], [10.096, 2.412, 5.667], [5.859, 6.874, 11.975], [2.244, 3.994, 16.863], [8.213, 8.606, 19.363], [1.74, 4.015, 22.119], [8.46, 0.514, 23.501], [4.894, 7.537, 15.927], [4.458, 7.52, 21.926], [3.213, 0.516, 23.511], [5.874, 2.266, 22.401], [7.943, 9.04, 15.591], [1.903, 2.853, 14.891], [9.342, 4.5, 19.874], [9.71, 4.019, 21.915], [0.453, 2.326, 20.295], [9.709, 0.517, 21.919], [4.509, 2.27, 23.877], [10.105, 3.735, 18.245], [4.459, 0.52, 21.923], [0.626, 5.766, 22.401], [8.159, 5.862, 19.118], [5.321, 4.12, 17.978], [2.726, 4.654, 19.484], [9.708, 7.518, 21.916], [1.739, 7.518, 22.121], [3.529, 6.464, 16.864], [9.757, 2.269, 23.875], [7.317, 9.267, 23.925], [7.316, 5.762, 23.93], [4.231, 0.712, 16.444], [5.874, 9.266, 22.403], [3.073, 10.332, 17.771], [8.638, 1.107, 18.502], [2.066, 2.267, 23.936], [10.209, 0.514, 19.598], [1.671, 3.18, 18.723], [10.077, 0.439, 15.793], [2.067, 9.267, 23.936], [0.473, 9.242, 20.319], [3.211, 7.517, 23.513], [6.988, 0.516, 22.109], [4.459, 4.024, 21.925], [1.739, 0.517, 22.123], [0.193, 5.835, 20.201], [0.626, 2.266, 22.404], [5.718, 2.242, 20.282], [9.945, 7.701, 19.338], [5.649, 5.584, 20.337], [9.758, 9.263, 23.875], [8.462, 7.513, 23.502], [9.34, 2.251, 16.81], [7.315, 2.264, 23.924], [4.719, 0.637, 19.658], [1.16, 10.124, 16.799], [0.625, 9.266, 22.404], [4.325, 4.495, 16.439], [6.989, 4.017, 22.111], [0.081, 3.11, 15.493], [9.6, 7.674, 13.103], [5.754, 5.742, 15.577], [6.985, 7.514, 22.117], [3.211, 4.016, 23.512], [9.758, 5.764, 23.872], [8.462, 4.014, 23.5], [10.136, 6.733, 17.484], [6.271, 7.754, 17.426], [4.508, 5.767, 23.887], [10.275, 9.394, 18.052], [2.066, 5.767, 23.932], [4.544, 3.978, 19.826], [7.793, 1.47, 15.353], [1.543, 8.473, 15.697], [4.51, 9.269, 23.881], [5.872, 5.764, 22.408], [3.647, 7.377, 14.191], [8.032, 3.354, 14.049], [7.996, 5.87, 16.721], [1.397, 6.309, 16.313], [1.178, 2.324, 13.128], [2.223, 4.969, 14.408], [8.066, 3.78, 16.378], [5.692, 0.565, 17.848], [9.254, 5.157, 12.057], [4.114, 2.657, 15.593], [0.76, 1.368, 17.965], [1.582, 8.044, 12.529], [6.363, 7.438, 19.624], [5.6, 9.408, 20.209], [4.622, 9.574, 15.408], [8.782, 5.586, 14.565], [2.629, 6.191, 12.914], [3.345, 2.129, 19.217], [8.598, 10.413, 14.384], [2.784, 9.44, 13.969], [7.614, 9.801, 17.565]]}, "structure_after_r2SCAN": {"cell_angstrom": [10.5, 10.5, 29.0], "elements": "Si Si O O Si O Si O Si Si O O O O O O Si O O Si O O Si O O O O O Si O O O O Si O O Si Si O O Si O Si Si O O Si Si O O O O O O Si O O O O O O O Si O O Si O Si Si O O Si O O O Hf Hf O Hf Hf O Hf Hf O O O O O O Hf O O O O O O O O O Hf Hf O O O Hf Hf O O O Hf O O O O Hf O Hf O O Hf Hf O Hf Hf Hf Hf O O O O O Hf O Hf O O O O O Hf O O O Hf O Dy Dy Dy O O O O O O O O Dy O O O Zr O Zr Dy Dy", "tags": "101011110001111000100001101100000001100111100011101010011100011000010001112212221112122122111221222121121112122221211122121121211122221121211122111111111111111111111", "positions_angstrom": [[10.355, 5.114, 10.877], [3.743, 7.962, 6.104], [1.602, 0.912, 15.395], [6.683, 7.696, 7.999], [8.735, 6.37, 13.199], [1.33, 7.929, 9.368], [6.14, 9.706, 11.909], [2.72, 5.625, 9.17], [7.82, 4.75, 7.157], [2.595, 2.684, 7.433], [5.491, 1.182, 6.27], [2.836, 0.529, 12.599], [4.083, 2.908, 12.484], [7.604, 9.606, 12.487], [6.041, 9.881, 10.293], [7.615, 5.301, 8.675], [2.109, 6.927, 8.413], [10.08, 1.79, 8.269], [6.279, 6.663, 10.455], [6.416, 6.373, 8.883], [4.412, 10.348, 8.232], [3.906, 3.559, 7.752], [4.159, 0.345, 6.696], [5.318, 8.294, 12.238], [5.432, 0.5, 12.624], [9.396, 4.462, 6.993], [6.532, 3.847, 12.233], [4.26, 1.28, 10.452], [6.806, 7.455, 6.387], [1.114, 6.364, 7.281], [6.284, 1.548, 8.766], [2.072, 2.208, 8.869], [2.573, 7.153, 5.251], [4.028, 4.717, 8.873], [5.128, 5.672, 8.22], [-0.015, 3.733, 10.029], [10.205, 7.832, 9.427], [6.64, 1.864, 7.201], [7.368, 5.939, 6.131], [1.281, 5.437, 11.526], [-0.112, 1.339, 12.292], [7.126, 6.493, 12.974], [-0.077, 8.725, 12.122], [9.496, 8.738, 6.459], [3.752, 9.564, 5.804], [1.523, 3.654, 6.76], [4.092, 1.303, 12.072], [0.524, 2.274, 9.489], [4.613, 4.115, 10.242], [0.493, 5.216, 5.064], [4.626, 5.675, 12.279], [6.892, 3.44, 6.924], [8.888, 1.695, 12.757], [9.544, 8.254, 8.02], [1.056, 6.641, 5.689], [9.86, 6.316, 9.887], [9.836, 8.847, 10.627], [0.279, 1.253, 10.714], [3.296, 7.754, 7.668], [2.926, 1.389, 6.542], [8.011, 1.134, 6.804], [0.034, 10.216, 12.829], [5.042, 4.026, 11.795], [10.473, 7.84, 5.506], [5.292, 7.533, 5.771], [9.605, 1.288, 6.775], [10.063, 10.273, 6.394], [5.25, 0.508, 9.449], [0.107, 3.94, 6.056], [7.954, 8.522, 5.917], [10.096, 2.412, 5.667], [5.878, 6.804, 12.006], [1.437, 4.143, 16.678], [7.394, 8.741, 19.277], [0.738, 4.178, 21.98], [7.458, 0.677, 23.362], [4.185, 7.7, 15.915], [3.456, 7.683, 21.786], [2.211, 0.679, 23.371], [4.872, 2.428, 22.261], [7.134, 9.283, 15.465], [1.348, 2.93, 14.811], [8.507, 4.573, 19.704], [8.709, 4.181, 21.776], [-0.558, 2.578, 20.115], [8.708, 0.68, 21.779], [3.507, 2.432, 23.738], [9.299, 3.938, 17.994], [3.457, 0.683, 21.784], [-0.375, 5.929, 22.261], [7.261, 5.87, 18.907], [4.456, 4.274, 17.849], [1.83, 4.83, 19.345], [8.706, 7.68, 21.776], [0.737, 7.681, 21.981], [2.737, 6.597, 16.662], [8.755, 2.432, 23.736], [6.315, 9.43, 23.785], [6.315, 5.925, 23.79], [3.472, 0.885, 16.453], [4.872, 9.429, 22.263], [2.328, 10.442, 17.825], [7.821, 1.288, 18.267], [1.065, 2.429, 23.797], [9.325, 0.704, 19.444], [0.836, 3.377, 18.531], [9.451, 0.481, 15.655], [1.066, 9.43, 23.796], [-0.392, 9.442, 20.19], [2.21, 7.679, 23.373], [5.987, 0.679, 21.97], [3.457, 4.186, 21.786], [0.737, 0.679, 21.983], [-0.734, 5.974, 20.08], [-0.376, 2.429, 22.265], [4.74, 2.38, 20.166], [9.134, 7.88, 19.267], [4.708, 5.751, 20.199], [8.756, 9.425, 23.736], [7.461, 7.676, 23.362], [8.639, 2.378, 16.622], [6.314, 2.427, 23.784], [3.758, 0.731, 19.555], [0.447, 10.199, 16.782], [-0.376, 9.428, 22.264], [3.577, 4.696, 16.25], [5.987, 4.179, 21.971], [-0.582, 3.106, 15.201], [9.46, 7.778, 13.004], [5.111, 5.936, 15.566], [5.984, 7.677, 21.978], [2.21, 4.179, 23.372], [8.756, 5.926, 23.733], [7.46, 4.176, 23.36], [9.376, 6.914, 17.431], [5.511, 7.984, 17.394], [3.507, 5.93, 23.748], [9.434, 9.56, 17.931], [1.064, 5.93, 23.792], [3.651, 4.13, 19.679], [7.3, 1.71, 15.041], [0.867, 8.569, 15.653], [3.509, 9.432, 23.742], [4.87, 5.927, 22.269], [3.292, 7.61, 14.049], [8.004, 3.46, 13.819], [7.351, 5.976, 16.634], [0.476, 6.415, 16.105], [0.891, 2.397, 12.969], [2.015, 5.013, 14.279], [7.479, 3.968, 16.033], [4.909, 0.73, 17.827], [9.267, 5.161, 12.165], [3.404, 2.77, 15.532], [-0.052, 1.504, 17.847], [1.391, 8.069, 12.367], [5.532, 7.579, 19.544], [4.68, 9.527, 20.092], [3.91, 9.763, 15.448], [8.981, 5.873, 14.708], [2.53, 6.245, 12.835], [2.471, 2.306, 18.981], [8.044, 10.53, 14.293], [2.18, 9.559, 13.965], [6.762, 9.923, 17.487]]}, "notes_on_the_results": {"known_limit": "Where our DFT code holds a lanthanide's 4f shell in the core, it uses pslibrary's PAW files with an added f projector. That projector was set by agreement with VASP, so a repeat in VASP isn't wholly independent. "}, "run_times": ["melt and quench of 2 cells with the learned potential PET-MAD, 64 runs (165 atoms): 3,005 to 5,240 s each on 4 vCPUs (AMD EPYC).", "r²SCAN relaxation in our DFT code, 128 runs (165 atoms): 149 to 958 s each on 16 vCPUs (AMD EPYC, Intel Xeon).", "HSE06 single point in our DFT code, 4 runs (165 atoms): 611 to 1,019 s each on 16 vCPUs (AMD EPYC, Intel Xeon)."]}